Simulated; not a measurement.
{"formula": "PuAu2Zn3", "space_group": "P6/mmm", "property": "magnetic ground state among collinear orders", "method": {"name": "r²SCAN", "program": "dft", "known_error": "On compounds of Ce, Yb and the actinides in our tests, it told rightly whether a magnet has a net moment or is an antiferromagnet in 29 of 41, and gave moments to 30 of 43 that have no magnetic order."}, "notes": ["The moments are spins alone, and a site's is that within a sphere whose radius is about 0.4 of its atom's shortest bond.", "The values with spin–orbit coupling rest on a further run, with no atom moved and the spins started along c. All the others leave it out. A small change in an actinide's spin doesn't show that the coupling matters little.", "The polarisation is averaged over about 0.1 eV.", "A partly filled 5f shell has several states in r²SCAN, and a calculation can end in one that is up to 0.1 eV per atom above the lowest, with another gap and another ranking of the magnetic orders. In our tests, r²SCAN's volumes for metals with moments on plutonium ran from 6% too small to 10% too large.", "The moments on plutonium are the spins alone, without the orbital moment, which opposes the spin and is usually as large or larger. The real moments on plutonium, and their order, may be quite different, and in many such metals they vanish. With five 5f electrons plutonium's real moment is about 1 μB at most, and with six it is zero, so a larger spin here doesn't mean a larger real moment.", "DFT can miss strong correlation in the 5f bands of plutonium, so the real states at the Fermi level may be quite different.", "r²SCAN can give a metal moments that are too large, or that the real one lacks, and can choose the wrong order."], "caution": "Some of these results are doubtful; see the notes after them.", "values": {"magnetic_order": "ferromagnetic", "kind_of_order_is_decided_in_this_method": false, "net_moment_μB_per_formula_unit": 5.96, "magnetisation_T": 0.62, "site_moments_μB": {"Pu": 5.16}, "spin_polarisation_at_fermi_level_percent": 66, "with_spin_orbit": {"sizes_of_spin_moments_μB": {"Pu": 4.93}, "net_spin_moment_μB_per_formula_unit": 5.77}, "without_it_on_the_same_k_points": {"sizes_of_spin_moments_μB": {"Pu": 5.18}, "net_spin_moment_μB_per_formula_unit": 6.04}, "list_of_orders": [{"order": "parallel spins", "energy_meV_per_magnetic_atom": 0}, {"order": "spins opposed in all of the Pu–Pu pairs at 4.38 Å and 2/3 at 5.41 Å", "energy_meV_per_magnetic_atom": 5.6}, {"order": "spins opposed in none of the Pu–Pu pairs at 4.38 Å and 2/3 at 5.41 Å", "energy_meV_per_magnetic_atom": 7.7}, {"order": "spins opposed in half of the Pu–Pu pairs at 4.38 Å and 1/3 at 5.41 Å", "energy_meV_per_magnetic_atom": 15.7}]}, "structure": {"cell": {"a": 5.413, "c": 4.385}, "sites": [["Pu", "1a", 0, 0, 0], ["Au", "2c", "1/3", "2/3", 0], ["Zn", "3g", 0.5, 0, 0.5]], "relaxed_in": "r²SCAN", "starting_structure": "a calculated one from the Alexandria database"}, "ground_state": {"method": "r²SCAN", "program": "dft", "energy_above_hull_meV_per_atom": 0}, "notes_on_the_results": {"notes": ["By their coarse meshes of k-points, the list's energies can be several meV off.", "The magnetic order is undecided, since the lowest states are too close to rank with confidence. One of them has opposed spins and no net moment, and the values are for another.", "This is the lowest state found from five collinear starts. The list's distances and energies, per Pu, are from rougher runs with fewer k-points, on the structure relaxed from parallel spins. With the two compared states relaxed and with the full k-points, the best other state lies 2.8 meV per Pu higher. The list leaves out further states, from +37 up.", "Spin–orbit coupling takes the ground state's density of states at the Fermi level from 1.04 to 0.77 per eV per atom. So large a change may come from a sharp peak, and is then unreliable."]}}